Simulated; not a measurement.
{"formula": "K2TlAsBr6", "space_group": "R3", "property": "relaxed structure and formation energy", "method": {"name": "r²SCAN+rVV10", "program": "our DFT code"}, "notes": ["A learned potential took the relaxation's first steps, and DFT finished it. No distortion of lower symmetry was looked for, except any that an order of spins or orbitals brings, so the crystal may be unstable against one.", "The values with spin–orbit coupling rest on a further run, with no atom moved. All the others leave it out. In our tests on six compounds, our DFT code and VASP differed by 0.01 eV per atom on average in the coupling's effect on the formation energy.", "The hull is built from a list of measured and predicted phases of these elements, in the same method. Most of those were relaxed by a learned potential and then loosely by DFT, which in a few left the potential's cell as it was.", "Without spin–orbit coupling, which lowers free atoms of Tl, Pb, Bi and Po, the cohesive energy is too high.", "A label such as K1 counts that element's sites, in the structure's order.", "The formation energy is relative to bcc K, hcp Tl, grey As and solid Br₂.", "Without spin–orbit coupling, the gap in r²SCAN+rVV10 of a halide of Tl or Pb is typically about 10% too narrow.", "With spin–orbit coupling a gap in r²SCAN+rVV10 is usually too narrow, so it needn't be nearer the real one than the gap without."], "structure": {"cell": {"a": 7.926, "c": 19.269}, "sites": [["K", "3a", 0, 0, 0], ["K", "3a", 0, 0, 0.4879], ["Tl", "3a", 0, 0, 0.2133], ["As", "3a", 0, 0, 0.707], ["Br", "9b", 0.0311, 0.419, 0.4504], ["Br", "9b", 0.0856, 0.7068, 0.292]], "relaxed_in": "r²SCAN+rVV10", "before_relaxation": {"source": "a calculated one from the Alexandria database", "space_group": "R3", "cell": {"a": 7.989, "c": 20.417}, "sites": [["K", "3a", 0, 0, 0], ["K", "3a", 0, 0, 0.4904], ["Tl", "3a", 0, 0, 0.2087], ["As", "3a", 0, 0, 0.7014], ["Br", "9b", 0.0325, 0.4184, 0.4414], ["Br", "9b", 0.0854, 0.7072, 0.2887]]}}, "values": {"formation_energy_eV_per_atom": -1.139, "energy_above_hull_meV_per_atom": 46, "cohesive_energy_eV_per_atom": 2.75, "band_gap_eV": 1.84, "gap_is_direct": true, "least_direct_gap_eV": 1.84, "density_g_per_cm3": 3.98, "volume_Å3_per_atom": 34.95, "magnetic_order": "none", "formation_energy_with_spin_orbit_eV_per_atom": -1.121, "band_gap_with_spin_orbit_eV": 1.5, "least_direct_gap_with_spin_orbit_eV": 1.5, "dimensions_of_bonding": 3, "is_polar": true, "nearest_neighbours_Å": {"As–Br": 2.66, "Tl–Br": 3.12, "K–Br": 3.25}, "neighbours": {"K1": "6 Br (3 at 3.25 and 3 at 3.45 Å)", "K2": "6 Br (3 at 3.29 and 3 at 3.41 Å)", "Tl": "6 Br (3 at 3.12 and 3 at 3.21 Å) [TlBr₆ octahedron, angles 85 to 98°]", "As": "6 Br at 2.66 Å [AsBr₆ octahedron]", "Br1": "1 As at 2.66 Å, 1 Tl at 3.21 Å and 2 K at 3.29 and 3.45 Å", "Br2": "1 As at 2.66 Å, 1 Tl at 3.12 Å and 2 K at 3.25 and 3.41 Å"}, "lowest_mixture_of_other_formulas": [{"formula": "K3As2Br9", "space_group": "P6_3/m", "share_of_atoms": 0.7, "formation_energy_eV_per_atom": -1.139, "structure_is_by_analogy": true}, {"formula": "TlBr", "space_group": "Pm-3m", "share_of_atoms": 0.2, "formation_energy_eV_per_atom": -0.954, "structure_is_from": "the Materials Project"}, {"formula": "KBr", "space_group": "Fm-3m", "share_of_atoms": 0.1, "formation_energy_eV_per_atom": -1.979, "structure_is_from": "the Materials Project"}], "energy_above_that_mixture_meV_per_atom": 46}, "notes_on_the_results": {"notes": ["Through its 6 Br, Tl shares corners with 6 As. Through its 6 Br, As shares corners with 6 Tl. That count leaves out K.", "Another structure of this formula, one from the Materials Project in space group Fm-3m, lies 46 meV per atom above the crystal.", "No moments survive from a start with parallel spins.", "The band gap is direct, at Γ."], "on_the_method": {"known_error": "On compounds with a large volume per atom in our tests, it missed measured formation enthalpies by 0.06 eV per atom and volumes by 1.7% on average. Its competing phases and elements may have used any of our builds. Put on one zero, their energies agreed within 0.13 meV per atom in nine of ten, but about one magnetic run in fifty ended in another state."}}, "run_times": {"relaxation_and_ground_state": ["The learned potential PET-MAD, first guess at the structure, which DFT may not use (10 atoms): 16 s on 4 vCPUs (AMD EPYC).", "Our DFT code, r²SCAN+rVV10 single point, 2 runs (10 atoms): 7 s (16 k-points) and 17 s (3×3×3 k-mesh, spin-polarised) on 4 vCPUs (Intel Xeon).", "Our DFT code, r²SCAN+rVV10 relaxation (10 atoms, 3×3×3 k-mesh, 7 steps): 20 s on 4 vCPUs (Intel Xeon).", "Our DFT code, r²SCAN+rVV10 relaxation (10 atoms, 5×5×5 k-mesh, 2 steps): 11 s on 16 vCPUs (Intel Xeon).", "Our DFT code, r²SCAN+rVV10 single point with band energies (10 atoms, 3×3×3 k-mesh, bands at 46 k-points): 13 s on 16 vCPUs (Intel Xeon).", "Our DFT code, r²SCAN+rVV10 single point with band energies (10 atoms, 3×3×3 k-mesh, bands at 3 k-points): 17 s on 4 vCPUs (Intel Xeon).", "Our DFT code, r²SCAN+rVV10+SOC single point with band energies, 2 runs (10 atoms, 16 k-points): 6 s (bands at 6 k-points) and 19 s (with a search for the band edges over many further k-points) on 16 vCPUs (Intel Xeon).", "Together these used 18 vCPU-minutes."]}}